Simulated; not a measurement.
{"formula": "NiCoS4", "space_group": "P2_1/c", "property": "plasma frequency and Fermi velocity", "method": {"name": "r²SCAN", "program": "The DFT code and BoltzTraP2 26.3.1", "known_error": "In our tests on 28 metals, its plasma frequencies missed the measured ones by 13% in the median and were mostly too high, most of all in the magnets Fe and FeSn, at 1.7 and 2.6 times the measured."}, "notes": ["BoltzTraP2 interpolated the bands from 580 irreducible k-points. The sums over the Fermi surface are at 300 K, without spin–orbit coupling. The plasma frequency is Drude's, unscreened. All electrons are taken to have one mean free path λ, which isn't calculated. Correlations that make electrons heavier are left out.", "These are the figures of the magnetic order that is given, and can change much with that order.", "The remaining notes are on the crystal's structure and ground state.", "Without a U, r²SCAN can turn an insulating sulfide or selenide with moments into a metal, as r²SCAN did GaV₄S₈ in our tests, though most such metals had no gap in HSE06 either.", "r²SCAN can give a metal moments that are too large, or that the real one lacks, and can choose the wrong order."], "structure": {"cell": {"a": 5.561, "b": 5.623, "c": 5.642, "beta": 90.38}, "sites": [["Ni", "2a", 0, 0, 0], ["Co", "2d", 0.5, 0, 0.5], ["S", "4e", 0.1148, 0.103, 0.3972], ["S", "4e", 0.3987, 0.6109, 0.3907]], "relaxed_in": "r²SCAN", "starting_structure": "a calculated one from the Materials Project"}, "values": {"plasma_frequency_eV": 1.94, "rms_fermi_velocity_1e5_m_per_s": 3.65, "resistivity_times_mean_free_path_1e-16_ohm_m2": 51.5, "lowest_plasma_frequency_eV": 1.72, "highest_plasma_frequency_eV": 2.12, "resistivity_times_mean_free_path_along_best_axis_1e-16_ohm_m2": 42.6, "resistivity_times_mean_free_path_along_worst_axis_1e-16_ohm_m2": 73.0, "spin_polarisation_of_current_percent": 100}, "ground_state": {"method": "r²SCAN", "program": "dft", "energy_above_hull_meV_per_atom": 7, "magnetic_order": "ferrimagnetic"}, "notes_on_the_results": {"notes": ["The plasma frequency is 2.12 eV at 10° from a, 1.96 along b and 1.72 at 10° from the normal to the ab plane, with a root mean square of 1.94.", "The resistivity times λ is 42.6 × 10⁻¹⁶ Ω m² at 2° from a, 47.6 along b and 73.0 at 2° from the normal to the ab plane, with a harmonic mean of 51.5.", "The mean plasma frequency is 1.94 eV for the majority spin and 0.00 eV for the minority spin, which add in squares. In these sums the two spins have 0.16 and 0.00 states per eV and atom. With one relaxation time, the current's spin polarisation is 100%, in favour of the majority spin."]}, "run_times": {"this_property": ["r²SCAN single point with band energies, 3 runs (12 atoms, 490 k-points, spin-polarised): from 41 s (bands at 202 k-points) to 73 s (bands at 580 k-points) on 16 vCPUs (AMD EPYC), summing to 2.9 min.", "BoltzTraP2, band interpolation and Boltzmann transport, 2 runs (12 atoms, 7 bands): 4 s (202 irreducible k-points) and 6 s (580 irreducible k-points) on 4 vCPUs (AMD EPYC).", "Together these used 47 vCPU-minutes."]}}